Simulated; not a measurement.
{"formula": "Co3RhTe8", "space_group": "C2/m", "property": "optical response and colour of a metal", "method": {"name": "r²SCAN+rVV10", "program": "dft", "known_error": "In our tests on 21 metals, its reflectance near 633 nm missed the measured one by 4 percentage points in the median, but by 19 to 28 in copper, TiN and AuAl₂, and in an earlier test by 38 in VN."}, "notes": ["The spectrum is that of independent particles, without local fields or spin–orbit coupling. The free electrons' damping isn't calculated, but taken as 0.1 eV. The transitions between bands are smeared by 0.1 eV, and their lifetimes, which would smooth peaks and dips, are left out.", "A reflectance is a flat surface's at normal incidence, and the colour is that of its mirror reflection in daylight. They and ε are means over polarisations. The film is free-standing and has that mean ε, and the sunlight is AM1.5G. The sphere is far smaller than the wavelength, and a value for a range is a mean over photon energy. The dip is the lowest clear local minimum from 390 to 750 nm, and its place is only rough.", "Local fields would change ε most for light polarised perpendicular to its layers.", "The lowest plasmon is taken as the first energy at which ε₁ rises through zero with an ε₂ under 2, or under 5 if that zero is sharp. The strongest peak of energy loss can lie far higher. Over 8 eV ε₁ often grazes zero, so the plasmon can be many eV wide, and another zero could have counted. Its energy hasn't been tested against measurement."], "structure": {"cell": {"a": 11.036, "b": 7.579, "c": 8.584, "beta": 130.04}, "sites": [["Co", "2a", 0, 0, 0], ["Co", "4f", 0.25, 0.25, 0.5], ["Rh", "2b", 0, 0.5, 0], ["Te", "4i", 0.0482, 0, 0.3327], ["Te", "4i", 0.4495, 0, 0.6566], ["Te", "8j", 0.2083, 0.2422, 0.1724]], "relaxed_in": "r²SCAN+rVV10", "starting_structure": "a calculated one from the Alexandria database"}, "values": {"unscreened_plasma_energy_of_free_electrons_eV": 4.1, "least_unscreened_plasma_energy_over_polarisations_eV": 3.09, "polarisation_of_plasmon_and_onset": "in the direction in which the crystal conducts best", "lowest_plasmon_eV": 18.96, "interband_onset_eV": null, "reflectance_percent": {"450 nm": 52, "550 nm": 55, "633 nm": 52, "650 nm": 51}, "permittivity_at_633_nm": {"ε1": 3.0, "ε2": 21}, "dip_in_reflectance": {"wavelength_nm": 740, "reflectance_percent": 49}, "interband_ε2": {"0.5 eV": 32, "0.75 eV": 25, "1 eV": 27, "1.25 eV": 23, "1.5 eV": 17, "2 eV": 21, "3 eV": 10, "5 eV": 6.7}, "colour_CIELAB": {"L*": 79, "a*": -4, "b*": 2, "C*": 5}, "sunlight_absorbed_by_an_opaque_piece_percent": 44, "daylight_through_a_10_nm_film_percent": 22, "width_of_hyperbolic_range_eV": 0.0, "absorption_of_a_small_sphere_in_water_um2_per_um3": {"400 to 700 nm": 17, "700 to 1350 nm": 6.3}, "mean_interband_ε2_from_800_to_2500_nm": 24}, "ground_state": {"method": "r²SCAN+rVV10", "program": "dft", "energy_above_hull_meV_per_atom": 29, "magnetic_order": "none"}, "notes_on_the_results": {"notes": ["The free electrons' plasma energy is 4.10 eV (4.7 nearly perpendicular to the ab plane, 4.4 along b and 3.1 at 8° from a). The plasmon is given for light polarised in the direction in which the crystal conducts best. That polarisation's ε₁ first rises through zero at 1.65 eV, but with an ε₂ of 18 that is too damped to count as a plasmon. The lowest zero that is sharp, or has little loss, is the plasmon at 18.96 eV.", "Up to 8 eV, the mean ε₂ of the transitions between bands has a local peak of 21 at 2.1 eV. For light polarised in the direction in which the crystal conducts best, the ε₂ of the transitions between bands is already over 1 at 0.3 eV, the lowest energy that is looked at, so no onset is given. A clear window, in which it stays under 1 just above the plasmon, is looked for only where the plasmon lies under 5 eV.", "At 633 nm, depending on the polarisation, the reflectance runs from 48 to 54%, a contrast of 6 points.", "The absorption of a small sphere of it in water has no strong, clear peak between 0.5 and 5 eV, but rises to 65 μm² per μm³ by 5 eV. The sphere's plasmon needs ε₁ near −3.5 and a small ε₂.", "From 2.06 eV to 4.05 eV, ε₁ is negative for one polarisation and positive for another, and that is the widest of several such stretches. But to count as hyperbolic it has to be larger in size than ε₂ in both, and no such range is 0.05 eV wide. Within that stretch it comes nearest at 3.28 eV, where ε is −3.3 + 9.4i along b and 4.0 + 9.4i along a."]}, "run_times": {"this_property": ["r²SCAN+rVV10 single point with independent-particle optics (12 atoms, 245 k-points, 198 bands, k·p interpolation between the k-points): 57 s on 16 vCPUs (AMD EPYC)."]}}